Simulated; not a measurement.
{"subject": "A step of wet etching: the B–N bond of B(NH₂)₂–NHB(NH₂)₂, attacked in water by HF₂⁻, with 3 further water molecules", "context": "The cluster is a free molecule that stands for one site of boron nitride, with no lattice to hold it. The etchant is met in buffered and dilute HF. Clusters and etchants are crossed systematically, so this needn't be a workable etch, and one step's rate isn't a film's etch rate.", "cluster_smiles": "NB(N)[NH:2][B:1](N)N", "etchant_smiles": "[F-:3].F", "numbered_atoms": "1 is the centre, 2 leaves it, and 3 or an atom like it attacks. Protons on N, O, S and halogens are free to move, so the names are of the starting forms.", "total_charge": -1, "method": {"search": "A learned potential (OrbMol-v2), with a correction for the solvent that we fitted to DFT, searched at random for the complexes, intermediates and saddles, with protons passing directly or by way of the other molecules. It kept only paths on which the named etchant breaks the named bond, though a water may bind the centre too, and which leave the cluster's other bonds whole. So an attack by another of the molecules, on another bond or on a capping group may be faster. Most of that search ran on a quicker network that we taught to copy the potential, which then refined the lowest. All structures are closed shells, so no path by way of radicals, or of the solid's own electrons and holes, was searched.", "structures_and_vibrations": "B3LYP-D4 in PySCF, in a C-PCM continuum of water with SMD's radii (but at least 2 Å for metals), then converged the lowest candidates, followed each saddle downhill to both its ends by relaxations in short steps, and gave the vibrations, by differences of its forces. Its basis is def2-SVP on H to F, and def2-TZVP on heavier atoms without the main groups' f functions, with diffuse functions on N, chalcogens and halogens. Every structure, vibration and energy here is from DFT or beyond. ", "energies": "Final energies are single points by PySCF, in the def2-TZVPD basis with density fitting, in SMD's continuum of water at 25 °C, with SMD18's radii for Br and I and at least 2 Å for each metal. Elements past Kr have def2's scalar-relativistic core potentials, and there is no other relativity, no spin–orbit coupling and no counterpoise correction. The second continuum is C-PCM, with 1.2 times the van der Waals radii (1.32 Å for H, and at least 2.4 Å for metals) and no surface tensions. The values in a vacuum are on the same structures. There most ions with two or more negative charges don't bind their last electrons, which only the basis holds in. CCSD(T) is a composite estimate of its basis limit in a vacuum, with ωB97M-V's solvation energy added: Hartree–Fock in quadruple zeta, MP2's correlation extrapolated from triple and quadruple zeta (both by PySCF), and Psi4's DLPNO-CCSD(T) less its local MP2 in triple zeta, with its normal cut-offs, but for a tight one on pairs and looser ones on triples. The bases are jun-cc-pV(n+d)Z for H, B to F and Al to Cl, cc-pwCVnZ for the d block, and aug-cc-pwCVnZ less its highest diffuse shell for the heavier p block, with core potentials from Cu on. The d block's outer cores and the heavier p block's d shells are correlated, and other cores are frozen. On 14 small reactions of ours, the local approximation was 0.014 eV (0.6% of their mean size) from canonical CCSD(T) on average, and at most 0.04 eV (3%), and bound every complex a little too weakly.", "charges_and_bond_orders": "Charges, Wiberg's bond orders (both in intrinsic atomic orbitals) and frontier levels are ωB97M-V's in SMD. Atoms are numbered by their lines in that point's own structure, and angles are in degrees.", "free_energies": "A free energy adds to each method's energy the zero-point and thermal terms of a rigid rotor and harmonic oscillator, with Grimme's free-rotor entropy for soft modes, at 1 mol/L. Each state is the lowest arrangement that was found for it, with no symmetry number or entropy of conformers, so values are for one bond. Changes of conformer and of hydrogen bonds, the moves of protons away from an intermediate's centre or within the reactants' and products' complexes, and a metal's uptake of water are all taken to be fast.", "barriers_and_rates": "The barrier is the largest rise in free energy along the path, from the separate reactants, their complex, or any intermediate that is reached before that rise's top. B3LYP-D4, with estimated thermal terms, judges which minima off the path are so reached. But where such a minimum seemed deep enough to raise the barrier, and its way in lay within about 30 kJ/mol of that top, ωB97M-V at 25 °C settles it for all methods. Every method's barrier is along the path that is lowest by ωB97M-V, which needn't be its own lowest. Rates are Eyring's, with no tunnelling or recrossing. The continuum is that of pure water at 25 °C at every temperature, which is a rough stand-in for a hot or concentrated bath, and its own entropy is counted in the energy. Bringing molecules together costs a gas's entropy here, so a barrier from the separate reactants probably grows too fast with temperature, by roughly 15 kJ/mol in 100 K, and these rates give no reliable activation energy."}, "known_errors": "These calculations missed their check against measurements, in every method. On 31 measured rates of molecules in water, ωB97M-V's barriers are 13 kJ/mol (17%) off on average, which is over a hundredfold in rate. It orders 49 of 53 clearly different pairs of molecules' rates rightly, but its differences are about as far off as the measured ones are large. Against 19 etch rates of Si, Ge and their compounds, each taken as one site's barrier, it's 27 kJ/mol (30%) off, and orders only 16 of 21 clear pairs rightly, so it doesn't predict selectivities. Its 22 activation energies are 30 kJ/mol (51%) too low on average. No molecule tested an oxidation, fluoride's attack on Si, or any bond of Si or Ge but Si–O, and nothing tested HfO₂, ZrO₂, a low-k film or any III–V compound but AlN. In our own tests, three new searches in place of the one, with an earlier and less thorough way of following them up, moved 102 barriers by 4 kJ/mol (6%) on average, 13 of them by over 10, and by at most 26. Converging and vibrating the structures again in a triple-zeta basis on every atom moved 21 smaller cases' barriers by 1.2 kJ/mol (1.4%) on average, and by at most 4. The forces leave out the grid's response. Adding it, on a finer grid, moved 34 structures' free energies by 0.3 kJ/mol on average (0.4% of a typical barrier), and by at most 3.", "separate_reactants": {"about": "The zero of every level is the cluster alone at 1 mol/L, and the etchant together with its waters at 1 mol/L, each in the continuum. The etchant's waters are arranged as in a further search, for forms with fewer hydrogen bonds, whose softer vibrations lower the free energy. ", "cluster": {"centre": "B5", "centre's_charge": 0.74, "centre's_neighbours": [{"atoms": "B5–N4", "group": "NH(B), which leaves", "length_ang": 1.448, "bond_order": 0.99, "charge": -0.86, "hydrogen_bonds_accepted": 0}, {"atoms": "B5–N6", "group": "NH₂", "length_ang": 1.434, "bond_order": 1.1, "charge": -0.85, "hydrogen_bonds_accepted": 0, "angle_from_the_leaving_atom": 119}, {"atoms": "B5–N7", "group": "NH₂", "length_ang": 1.436, "bond_order": 1.08, "charge": -0.86, "hydrogen_bonds_accepted": 0, "angle_from_the_leaving_atom": 122}], "highest_filled_eV": -8.926, "lowest_empty_eV": 0.605}, "etchant_with_its_waters": {"molecules": "HF₂⁻ + 3 H₂O", "highest_filled_eV": -11.33, "imaginary_modes_counted_as_real_per_cm": ["52i"]}}, "mechanism": "associative: the centre takes a new group, and the bond breaks afterwards", "lowest_path_found": [{"point": "the reactants' complex", "molecules": "B₂H₁₀N₅⁺ + 2 F⁻ + 3 H₂O", "free_energy_at_25_C_kJ_per_mol": {"ωB97M-V": 43.3, "PBE0-D3(BJ)": 36.2, "r²SCAN-D4": 28.6, "LC-ωPBE-D3(BJ)": 43.6, "ωB97M-V in C-PCM": 58.2}, "energy_without_thermal_terms_by_ωB97M-V_kJ_per_mol": -48.1, "centre": "B5", "centre's_charge": 0.78, "centre's_neighbours": [{"atoms": "B5–N4", "group": "NH(B), which leaves", "length_ang": 1.422, "bond_order": 1.09, "charge": -0.83, "hydrogen_bonds_accepted": 0}, {"atoms": "B5–N6", "group": "NH₂", "length_ang": 1.408, "bond_order": 1.21, "charge": -0.81, "hydrogen_bonds_accepted": 0, "angle_from_the_leaving_atom": 122}, {"atoms": "B5–N7", "group": "NH₃", "length_ang": 1.521, "bond_order": 0.79, "charge": -0.69, "hydrogen_bonds_accepted": 0, "angle_from_the_leaving_atom": 122}]}, {"point": "saddle 1", "what": "Between the two ends of its descents, B5–F8 forms.", "unstable_mode_per_cm": "217i", "that_mode_mostly_changes": ["B5–F8"], "free_energy_at_25_C_kJ_per_mol": {"ωB97M-V": 68.5, "PBE0-D3(BJ)": 70.8, "r²SCAN-D4": 59.1, "LC-ωPBE-D3(BJ)": 73.0, "ωB97M-V in C-PCM": 78.1}, "energy_without_thermal_terms_by_ωB97M-V_kJ_per_mol": -18.6, "centre": "B5", "centre's_charge": 0.78, "centre's_neighbours": [{"atoms": "B5–N4", "group": "NH(B), which leaves", "length_ang": 1.438, "bond_order": 1.02, "charge": -0.85, "hydrogen_bonds_accepted": 0}, {"atoms": "B5–N6", "group": "NH₂", "length_ang": 1.43, "bond_order": 1.11, "charge": -0.84, "hydrogen_bonds_accepted": 0, "angle_from_the_leaving_atom": 124}, {"atoms": "B5–N7", "group": "NH₃", "length_ang": 1.556, "bond_order": 0.74, "charge": -0.65, "hydrogen_bonds_accepted": 0, "angle_from_the_leaving_atom": 115}, {"atoms": "B5–F8", "group": "F", "length_ang": 2.065, "bond_order": 0.23, "charge": -0.66, "hydrogen_bonds_accepted": 2, "angle_from_the_leaving_atom": 103}]}, {"point": "intermediate 1", "what": "an adduct", "molecules": "B₂H₁₀N₅F + F⁻ + 3 H₂O", "free_energy_at_25_C_kJ_per_mol": {"ωB97M-V": 11.5, "PBE0-D3(BJ)": 9.3, "r²SCAN-D4": 3.4, "LC-ωPBE-D3(BJ)": 11.7, "ωB97M-V in C-PCM": 19.6}, "energy_without_thermal_terms_by_ωB97M-V_kJ_per_mol": -76.1, "centre": "B5", "centre's_charge": 0.83, "centre's_neighbours": [{"atoms": "B5–N4", "group": "NH(B), which leaves", "length_ang": 1.498, "bond_order": 0.86, "charge": -0.88, "hydrogen_bonds_accepted": 0}, {"atoms": "B5–N6", "group": "NH₂", "length_ang": 1.512, "bond_order": 0.89, "charge": -0.86, "hydrogen_bonds_accepted": 1, "angle_from_the_leaving_atom": 112}, {"atoms": "B5–N7", "group": "NH₃", "length_ang": 1.625, "bond_order": 0.62, "charge": -0.67, "hydrogen_bonds_accepted": 0, "angle_from_the_leaving_atom": 110}, {"atoms": "B5–F8", "group": "F", "length_ang": 1.468, "bond_order": 0.67, "charge": -0.54, "hydrogen_bonds_accepted": 0, "angle_from_the_leaving_atom": 111}]}, {"point": "saddle 2", "what": "Between the two ends of its descents, H25 moves from O11 to N4.", "unstable_mode_per_cm": "486i", "that_mode_mostly_changes": ["O11–H25", "N4–H25"], "free_energy_at_25_C_kJ_per_mol": {"ωB97M-V": 61.7, "PBE0-D3(BJ)": 55.8, "r²SCAN-D4": 45.0, "LC-ωPBE-D3(BJ)": 59.1, "ωB97M-V in C-PCM": 70.9}, "energy_without_thermal_terms_by_ωB97M-V_kJ_per_mol": -16.7, "note": "By ωB97M-V, with the thermal terms, it lies under a neighbouring minimum, and so is no barrier from that side.", "centre": "B5", "centre's_charge": 0.84, "centre's_neighbours": [{"atoms": "B5–N4", "group": "NH₂(B), which leaves", "length_ang": 1.556, "bond_order": 0.73, "charge": -0.78, "hydrogen_bonds_accepted": 0}, {"atoms": "B5–N6", "group": "NH₃", "length_ang": 1.596, "bond_order": 0.67, "charge": -0.67, "hydrogen_bonds_accepted": 0, "angle_from_the_leaving_atom": 108}, {"atoms": "B5–N7", "group": "NH₂", "length_ang": 1.491, "bond_order": 0.96, "charge": -0.91, "hydrogen_bonds_accepted": 0, "angle_from_the_leaving_atom": 113}, {"atoms": "B5–F8", "group": "F", "length_ang": 1.458, "bond_order": 0.68, "charge": -0.53, "hydrogen_bonds_accepted": 0, "angle_from_the_leaving_atom": 108}], "other_changing_bonds": [{"atoms": "N4–H25", "length_ang": 1.186, "bond_order": 0.52}, {"atoms": "O11–H25", "length_ang": 1.358, "bond_order": 0.32}]}, {"point": "intermediate 2", "what": "an adduct", "molecules": "B₂H₁₁N₅F⁺ + F⁻ + OH⁻ + 2 H₂O", "free_energy_at_25_C_kJ_per_mol": {"ωB97M-V": 64.5, "PBE0-D3(BJ)": 57.6, "r²SCAN-D4": 48.8, "LC-ωPBE-D3(BJ)": 60.1, "ωB97M-V in C-PCM": 82.3}, "energy_without_thermal_terms_by_ωB97M-V_kJ_per_mol": -27.2, "centre": "B5", "centre's_charge": 0.86, "centre's_neighbours": [{"atoms": "B5–N4", "group": "NH₂(B), which leaves", "length_ang": 1.593, "bond_order": 0.67, "charge": -0.72, "hydrogen_bonds_accepted": 0}, {"atoms": "B5–N6", "group": "NH₃", "length_ang": 1.569, "bond_order": 0.71, "charge": -0.7, "hydrogen_bonds_accepted": 0, "angle_from_the_leaving_atom": 107}, {"atoms": "B5–N7", "group": "NH₂", "length_ang": 1.498, "bond_order": 0.91, "charge": -0.86, "hydrogen_bonds_accepted": 1, "angle_from_the_leaving_atom": 112}, {"atoms": "B5–F8", "group": "F", "length_ang": 1.439, "bond_order": 0.71, "charge": -0.51, "hydrogen_bonds_accepted": 0, "angle_from_the_leaving_atom": 106}]}, {"point": "saddle 3", "what": "Between the two ends of its descents, H19 moves from N6 to O11.", "unstable_mode_per_cm": "716i", "that_mode_mostly_changes": ["O11–H19", "N6–H19"], "free_energy_at_25_C_kJ_per_mol": {"ωB97M-V": 59.8, "PBE0-D3(BJ)": 51.0, "r²SCAN-D4": 41.2, "LC-ωPBE-D3(BJ)": 54.7, "ωB97M-V in C-PCM": 73.6}, "energy_without_thermal_terms_by_ωB97M-V_kJ_per_mol": -25.9, "note": "By ωB97M-V, with the thermal terms, it lies under a neighbouring minimum, and so is no barrier from that side.", "centre": "B5", "centre's_charge": 0.85, "centre's_neighbours": [{"atoms": "B5–N4", "group": "NH₂(B), which leaves", "length_ang": 1.6, "bond_order": 0.66, "charge": -0.72, "hydrogen_bonds_accepted": 0}, {"atoms": "B5–N6", "group": "NH₃", "length_ang": 1.555, "bond_order": 0.75, "charge": -0.74, "hydrogen_bonds_accepted": 0, "angle_from_the_leaving_atom": 107}, {"atoms": "B5–N7", "group": "NH₂", "length_ang": 1.503, "bond_order": 0.9, "charge": -0.86, "hydrogen_bonds_accepted": 1, "angle_from_the_leaving_atom": 111}, {"atoms": "B5–F8", "group": "F", "length_ang": 1.445, "bond_order": 0.71, "charge": -0.52, "hydrogen_bonds_accepted": 0, "angle_from_the_leaving_atom": 106}], "other_changing_bonds": [{"atoms": "N6–H19", "length_ang": 1.213, "bond_order": 0.51}, {"atoms": "O11–H19", "length_ang": 1.31, "bond_order": 0.35}]}, {"point": "intermediate 3", "what": "an adduct", "molecules": "B₂H₁₀N₅F + F⁻ + 3 H₂O", "free_energy_at_25_C_kJ_per_mol": {"ωB97M-V": 39.4, "PBE0-D3(BJ)": 37.8, "r²SCAN-D4": 29.9, "LC-ωPBE-D3(BJ)": 40.5, "ωB97M-V in C-PCM": 50.6}, "energy_without_thermal_terms_by_ωB97M-V_kJ_per_mol": -56.7, "centre": "B5", "centre's_charge": 0.83, "centre's_neighbours": [{"atoms": "B5–N4", "group": "NH₂(B), which leaves", "length_ang": 1.629, "bond_order": 0.61, "charge": -0.71, "hydrogen_bonds_accepted": 0}, {"atoms": "B5–N6", "group": "NH₂", "length_ang": 1.512, "bond_order": 0.88, "charge": -0.86, "hydrogen_bonds_accepted": 1, "angle_from_the_leaving_atom": 110}, {"atoms": "B5–N7", "group": "NH₂", "length_ang": 1.513, "bond_order": 0.89, "charge": -0.86, "hydrogen_bonds_accepted": 1, "angle_from_the_leaving_atom": 108}, {"atoms": "B5–F8", "group": "F", "length_ang": 1.47, "bond_order": 0.67, "charge": -0.54, "hydrogen_bonds_accepted": 0, "angle_from_the_leaving_atom": 102}]}, {"point": "saddle 4", "what": "Between the two ends of its descents, B5–N4 breaks.", "unstable_mode_per_cm": "214i", "that_mode_mostly_changes": ["N4–B5"], "free_energy_at_25_C_kJ_per_mol": {"ωB97M-V": 54.8, "PBE0-D3(BJ)": 55.1, "r²SCAN-D4": 45.9, "LC-ωPBE-D3(BJ)": 61.3, "ωB97M-V in C-PCM": 61.7}, "energy_without_thermal_terms_by_ωB97M-V_kJ_per_mol": -21.1, "centre": "B5", "centre's_charge": 0.88, "centre's_neighbours": [{"atoms": "B5–N4", "group": "NH₂(B), which leaves", "length_ang": 2.226, "bond_order": 0.22, "charge": -0.8, "hydrogen_bonds_accepted": 0}, {"atoms": "B5–N6", "group": "NH₂", "length_ang": 1.449, "bond_order": 1.0, "charge": -0.85, "hydrogen_bonds_accepted": 1, "angle_from_the_leaving_atom": 103}, {"atoms": "B5–N7", "group": "NH₂", "length_ang": 1.448, "bond_order": 1.0, "charge": -0.85, "hydrogen_bonds_accepted": 1, "angle_from_the_leaving_atom": 103}, {"atoms": "B5–F8", "group": "F", "length_ang": 1.396, "bond_order": 0.77, "charge": -0.46, "hydrogen_bonds_accepted": 1, "angle_from_the_leaving_atom": 92}], "other_imaginary_modes_counted_as_real_per_cm": ["7i"]}, {"point": "the products' complex", "molecules": "BH₆N₂OF + BH₆N₃ + F⁻ + 2 H₂O", "free_energy_at_25_C_kJ_per_mol": {"ωB97M-V": -3.1, "PBE0-D3(BJ)": -2.0, "r²SCAN-D4": -11.9, "LC-ωPBE-D3(BJ)": -0.2, "ωB97M-V in C-PCM": -0.7}, "energy_without_thermal_terms_by_ωB97M-V_kJ_per_mol": -95.8, "centre": "B5", "centre's_charge": 0.87, "centre's_neighbours": [{"atoms": "B5–N4", "group": "NH₂(B), which leaves", "length_ang": 4.716, "bond_order": 0, "charge": -0.85, "hydrogen_bonds_accepted": 0}, {"atoms": "B5–N6", "group": "NH₃", "length_ang": 1.607, "bond_order": 0.63, "charge": -0.69, "hydrogen_bonds_accepted": 0}, {"atoms": "B5–N7", "group": "NH₂", "length_ang": 1.498, "bond_order": 0.93, "charge": -0.92, "hydrogen_bonds_accepted": 0}, {"atoms": "B5–F8", "group": "F", "length_ang": 1.474, "bond_order": 0.65, "charge": -0.52, "hydrogen_bonds_accepted": 1}, {"atoms": "B5–O11", "group": "OH", "length_ang": 1.447, "bond_order": 0.84, "charge": -0.78, "hydrogen_bonds_accepted": 1}]}], "barrier": {"at_25_C_kJ_per_mol": {"ωB97M-V": 68.5, "PBE0-D3(BJ)": 70.8, "r²SCAN-D4": 59.1, "LC-ωPBE-D3(BJ)": 73.0, "ωB97M-V in C-PCM": 82.3}, "range_over_the_methods_kJ_per_mol": 23.2, "that_range_as_percent_of_ωB97M-V's_barrier": 34, "by_ωB97M-V_it_runs": "from the separate reactants to saddle 1", "its_parts_by_ωB97M-V_kJ_per_mol": {"energy_in_a_vacuum": 22.2, "the_continuum": -40.8, "zero_point_energy": 22.8, "thermal_enthalpy": -7.5, "minus_T_times_entropy": 71.9}, "the_same_rise_by_the_structures'_B3LYP-D4_kJ_per_mol": 68.0}, "rates": [{"celsius": 25, "barrier_by_ωB97M-V_kJ_per_mol": 68.5, "log10_of_the_rate_per_second_with_1_mol_per_L_of_etchant": {"ωB97M-V": 0.8, "PBE0-D3(BJ)": 0.4, "r²SCAN-D4": 2.4, "LC-ωPBE-D3(BJ)": 0.0, "ωB97M-V in C-PCM": -1.6}, "log10_of_the_dilute_rate_constant_from_the_separate_reactants_by_ωB97M-V_L_per_mol_s": 0.8}, {"celsius": 80, "barrier_by_ωB97M-V_kJ_per_mol": 81.3, "log10_of_the_rate_per_second_with_1_mol_per_L_of_etchant": {"ωB97M-V": 0.8, "PBE0-D3(BJ)": 0.5, "r²SCAN-D4": 2.2, "LC-ωPBE-D3(BJ)": 0.2, "ωB97M-V in C-PCM": -1.3}}], "ways_into_side_wells": [{"from": "the reactants' complex", "to": "an adduct", "point": "saddle 5", "what": "Between the two ends of its descents, B5–O11 forms.", "unstable_mode_per_cm": "256i", "that_mode_mostly_changes": ["B5–O11"], "free_energy_at_25_C_kJ_per_mol": {"ωB97M-V": 93.0, "PBE0-D3(BJ)": 89.7, "r²SCAN-D4": 81.9, "LC-ωPBE-D3(BJ)": 94.3, "ωB97M-V in C-PCM": 92.4}, "energy_without_thermal_terms_by_ωB97M-V_kJ_per_mol": 2.4, "centre": "B5", "centre's_charge": 0.76, "centre's_neighbours": [{"atoms": "B5–N4", "group": "NH(B), which leaves", "length_ang": 1.452, "bond_order": 0.99, "charge": -0.84, "hydrogen_bonds_accepted": 0}, {"atoms": "B5–N6", "group": "NH₂", "length_ang": 1.446, "bond_order": 1.08, "charge": -0.85, "hydrogen_bonds_accepted": 0, "angle_from_the_leaving_atom": 119}, {"atoms": "B5–N7", "group": "NH₃", "length_ang": 1.559, "bond_order": 0.73, "charge": -0.67, "hydrogen_bonds_accepted": 0, "angle_from_the_leaving_atom": 118}, {"atoms": "B5–O11", "group": "OH₂", "length_ang": 2.002, "bond_order": 0.3, "charge": -0.76, "hydrogen_bonds_accepted": 0, "angle_from_the_leaving_atom": 104}]}, {"from": "an adduct", "to": "an adduct", "point": "saddle 6", "what": "Between the two ends of its descents, H26 moves from O11 to O12 and H28 moves from O12 to F9.", "unstable_mode_per_cm": "822i", "that_mode_mostly_changes": ["O11–H26", "O12–H26", "F9–H28", "O12–H28"], "free_energy_at_25_C_kJ_per_mol": {"ωB97M-V": 81.0, "PBE0-D3(BJ)": 69.7, "r²SCAN-D4": 62.9, "LC-ωPBE-D3(BJ)": 73.4, "ωB97M-V in C-PCM": 75.3}, "energy_without_thermal_terms_by_ωB97M-V_kJ_per_mol": 7.2, "centre": "B5", "centre's_charge": 0.75, "centre's_neighbours": [{"atoms": "B5–N4", "group": "NH(B), which leaves", "length_ang": 1.504, "bond_order": 0.88, "charge": -0.86, "hydrogen_bonds_accepted": 0}, {"atoms": "B5–N6", "group": "NH₂", "length_ang": 1.511, "bond_order": 0.92, "charge": -0.89, "hydrogen_bonds_accepted": 0, "angle_from_the_leaving_atom": 114}, {"atoms": "B5–N7", "group": "NH₃", "length_ang": 1.63, "bond_order": 0.62, "charge": -0.69, "hydrogen_bonds_accepted": 0, "angle_from_the_leaving_atom": 111}, {"atoms": "B5–O11", "group": "OH", "length_ang": 1.527, "bond_order": 0.7, "charge": -0.69, "hydrogen_bonds_accepted": 1, "angle_from_the_leaving_atom": 107}], "other_changing_bonds": [{"atoms": "F9–H28", "length_ang": 1.208, "bond_order": 0.35}, {"atoms": "O11–H26", "length_ang": 1.253, "bond_order": 0.38}, {"atoms": "O12–H26", "length_ang": 1.169, "bond_order": 0.46}, {"atoms": "O12–H28", "length_ang": 1.147, "bond_order": 0.49}], "other_imaginary_modes_counted_as_real_per_cm": ["67i"]}, {"from": "an adduct", "to": "an adduct", "point": "saddle 7", "what": "Between the two ends of its descents, H20 moves from O12 to N7.", "unstable_mode_per_cm": "502i", "that_mode_mostly_changes": ["O12–H20", "N7–H20"], "free_energy_at_25_C_kJ_per_mol": {"ωB97M-V": 65.7, "PBE0-D3(BJ)": 55.1, "r²SCAN-D4": 49.9, "LC-ωPBE-D3(BJ)": 56.9, "ωB97M-V in C-PCM": 78.8}, "energy_without_thermal_terms_by_ωB97M-V_kJ_per_mol": -3.7, "centre": "B5", "centre's_charge": 0.79, "centre's_neighbours": [{"atoms": "B5–N4", "group": "NH(B), which leaves", "length_ang": 1.497, "bond_order": 0.89, "charge": -0.85, "hydrogen_bonds_accepted": 0}, {"atoms": "B5–N6", "group": "NH₃", "length_ang": 1.638, "bond_order": 0.62, "charge": -0.67, "hydrogen_bonds_accepted": 0, "angle_from_the_leaving_atom": 110}, {"atoms": "B5–N7", "group": "NH₃", "length_ang": 1.563, "bond_order": 0.75, "charge": -0.73, "hydrogen_bonds_accepted": 0, "angle_from_the_leaving_atom": 110}, {"atoms": "B5–O11", "group": "OH", "length_ang": 1.463, "bond_order": 0.84, "charge": -0.75, "hydrogen_bonds_accepted": 1, "angle_from_the_leaving_atom": 113}], "other_changing_bonds": [{"atoms": "N7–H20", "length_ang": 1.189, "bond_order": 0.54}, {"atoms": "O12–H20", "length_ang": 1.35, "bond_order": 0.32}], "other_imaginary_modes_counted_as_real_per_cm": ["26i"]}], "net_reaction": {"about": "That bond's reaction with the neutral reagent, between separate molecules in the continuum with no explicit water, each at 1 mol/L but for water, which is pure. Against eight measured equilibria, ωB97M-V's net reactions are 28 kJ/mol (109%) too favourable for the four in which HF replaces a borate's OH, and 6 (47%) off on average for the rest. Against the NBS tables (Wagman et al., J. Phys. Chem. Ref. Data 11, Suppl. 2, 1982), ωB97M-V in SMD hydrates a lone HF 14 kJ/mol (43%) too weakly, and a water 4 kJ/mol (16%) too strongly, which by itself makes the side with HF too high.", "smiles": "F + NB(N)NB(N)N >> NB(N)F + NB(N)N", "free_energy_at_25_C_kJ_per_mol": {"ωB97M-V": -70.4, "PBE0-D3(BJ)": -67.3, "r²SCAN-D4": -73.5, "LC-ωPBE-D3(BJ)": -69.7, "CCSD(T)": -65.5, "ωB97M-V in C-PCM": -73.0}, "energy_without_thermal_terms_by_ωB97M-V_kJ_per_mol": -53.1}, "other_saddles_or_held_points": {"about": "These are the structures' own B3LYP-D4 energies, with no thermal terms, above the reactants' complex. None is on the paths above.", "list": [{"between": ["the reactants' complex", "intermediate 3"], "is_a_saddle": true, "energy_kJ_per_mol": 57.5, "changing_bonds_ang": ["B–F 2.03"]}]}, "starts_in_the_search": 9157, "series": ["B–NHB(NH₂)₂, with NH₂ or OH on the centre, in which what changes is the number of OH groups on the centre", "B(NH₂)₂–NHB(NH₂)₂ with each etchant"], "structures_ang": {"the separate cluster": ["N 0.406 -1.897 -0.592", "B -0.606 -0.896 -0.780", "N -1.677 -1.149 -1.700", "N -0.574 0.367 -0.072", "B 0.423 1.013 0.757", "N 0.056 2.185 1.498", "N 1.764 0.510 0.863", "H 0.322 -2.810 -1.028", "H 1.022 -1.903 0.212", "H -2.373 -0.453 -1.943", "H -1.787 -2.027 -2.196", "H -1.427 0.912 -0.179", "H -0.893 2.539 1.538", "H 0.712 2.712 2.063", "H 2.472 1.025 1.376", "H 2.160 -0.128 0.183"], "the reactants' complex": ["N -2.032 1.183 -2.226", "B -1.058 0.689 -1.308", "N -0.324 -0.505 -1.630", "N -0.888 1.408 -0.050", "B -0.210 1.222 1.186", "N -0.299 2.148 2.243", "N 0.651 -0.005 1.448", "F 2.350 -0.749 -0.479", "F -0.440 -2.358 1.878", "O 2.526 1.774 -1.180", "O 1.717 -3.178 0.503", "O -1.979 -2.448 -0.235", "H -2.204 0.755 -3.129", "H -2.653 1.957 -2.017", "H -0.381 -0.838 -2.589", "H 0.609 -0.672 -1.245", "H -1.453 2.257 -0.032", "H 0.173 2.029 3.133", "H -0.852 2.998 2.184", "H 1.334 -0.232 0.678", "H 0.099 -0.906 1.607", "H 0.916 -2.939 1.031", "H 1.616 2.085 -1.064", "H 2.000 -2.322 0.103", "H 1.211 0.118 2.297", "H 2.485 0.812 -0.935", "H -1.460 -1.811 -0.780", "H -1.453 -2.472 0.608"], "saddle 1": ["N -1.522 3.918 -0.643", "B -1.537 2.628 -0.021", "N -2.266 2.441 1.201", "N -0.821 1.535 -0.649", "B -0.779 0.130 -0.344", "N -1.877 -0.592 0.220", "N 0.128 -0.719 -1.280", "F 0.660 0.036 1.133", "F 0.596 -3.252 -0.534", "O 0.492 -2.448 1.994", "O 3.124 -2.809 -0.742", "O 3.069 -0.113 0.116", "H -1.964 4.735 -0.237", "H -1.107 4.087 -1.552", "H -2.096 1.661 1.825", "H -2.712 3.224 1.668", "H -0.173 1.833 -1.375", "H -1.742 -1.543 0.549", "H -2.604 -0.109 0.736", "H 1.062 -0.307 -1.378", "H -0.280 -0.764 -2.220", "H 0.265 -1.716 -0.956", "H 0.512 -2.866 1.098", "H 0.542 -1.485 1.766", "H 3.576 -3.375 -0.099", "H 2.151 -3.037 -0.655", "H 2.175 -0.040 0.544", "H 3.130 -1.054 -0.162"], "intermediate 1": ["N 2.093 1.132 1.588", "B 2.052 0.130 0.563", "N 2.945 0.262 -0.580", "N 1.095 -0.932 0.600", "B -0.171 -0.998 1.400", "N -0.953 -2.265 1.140", "N -1.138 0.253 1.027", "F 0.097 -0.760 2.823", "F -1.351 0.499 -1.727", "O 0.996 1.582 -2.317", "O -1.632 -2.155 -1.572", "O -3.402 2.091 -1.641", "H 1.570 1.036 2.451", "H 2.804 1.854 1.617", "H 3.788 0.823 -0.486", "H 3.122 -0.561 -1.151", "H 1.109 -1.552 -0.205", "H -0.389 -3.098 1.315", "H -1.788 -2.348 1.723", "H -0.723 1.134 1.345", "H -1.267 0.335 -0.004", "H -1.409 -2.256 -0.602", "H 1.670 1.157 -1.737", "H -1.545 -1.183 -1.718", "H -2.064 0.188 1.463", "H 0.135 1.154 -2.078", "H -2.604 1.495 -1.683", "H -3.038 2.984 -1.552"], "saddle 2": ["N 2.202 1.307 1.413", "B 0.885 1.566 0.952", "N 0.240 2.809 1.163", "N 0.142 0.459 0.268", "B -0.635 0.749 -1.048", "N -1.472 -0.557 -1.422", "N 0.267 1.091 -2.185", "F -1.660 1.743 -0.754", "F -0.010 -2.809 -1.341", "O -1.152 -3.131 1.065", "O -1.460 -0.606 1.930", "O 2.144 -1.846 -0.328", "H 2.757 1.990 1.916", "H 2.674 0.422 1.262", "H -0.679 3.008 0.786", "H 0.685 3.589 1.632", "H 0.800 -0.312 0.089", "H -1.927 -0.448 -2.334", "H -2.215 -0.729 -0.737", "H -0.224 1.351 -3.041", "H 0.929 1.837 -1.974", "H -0.881 -1.429 -1.459", "H -1.291 -2.190 1.379", "H -0.731 -3.041 0.176", "H -0.624 0.002 1.050", "H -2.350 -0.269 1.750", "H 2.259 -2.294 0.522", "H 1.326 -2.263 -0.731"], "intermediate 2": ["N 0.166 2.808 1.429", "B 0.811 1.670 0.904", "N 2.206 1.547 0.749", "N -0.051 0.495 0.472", "B -0.449 0.437 -1.069", "N -1.225 -0.909 -1.291", "N 0.759 0.510 -1.952", "F -1.414 1.486 -1.270", "F 1.058 -1.859 1.162", "O -1.341 -2.666 1.956", "O -3.037 -1.124 0.576", "O 2.500 -1.493 -1.008", "H 0.668 3.636 1.732", "H -0.841 2.879 1.527", "H 2.645 0.723 0.352", "H 2.854 2.287 0.994", "H 0.424 -0.411 0.737", "H -1.635 -0.940 -2.229", "H -2.041 -1.031 -0.549", "H 0.522 0.380 -2.937", "H 1.261 1.396 -1.882", "H -0.606 -1.723 -1.214", "H -1.991 -2.097 1.443", "H -0.444 -2.379 1.650", "H -0.928 0.502 1.003", "H -3.812 -1.635 0.301", "H 2.010 -1.705 -0.172", "H 1.932 -0.783 -1.415"], "saddle 3": ["N 0.188 2.815 1.410", "B 0.819 1.663 0.894", "N 2.214 1.522 0.747", "N -0.056 0.497 0.470", "B -0.468 0.429 -1.075", "N -1.256 -0.895 -1.283", "N 0.748 0.506 -1.956", "F -1.416 1.501 -1.273", "F 1.055 -1.871 1.173", "O -1.322 -2.651 2.016", "O -3.007 -1.151 0.512", "O 2.515 -1.448 -0.976", "H 0.701 3.639 1.707", "H -0.818 2.900 1.502", "H 2.643 0.692 0.351", "H 2.870 2.257 0.986", "H 0.409 -0.410 0.735", "H -1.680 -0.915 -2.214", "H -2.132 -1.034 -0.457", "H 0.516 0.354 -2.938", "H 1.238 1.400 -1.900", "H -0.641 -1.712 -1.231", "H -1.965 -2.115 1.474", "H -0.425 -2.375 1.694", "H -0.931 0.515 1.003", "H -3.746 -1.676 0.171", "H 2.018 -1.679 -0.149", "H 1.929 -0.757 -1.394"], "intermediate 3": ["N 2.512 -0.174 1.699", "B 1.642 -0.174 0.591", "N 2.064 -0.421 -0.738", "N 0.178 0.150 0.821", "B -0.836 -1.122 0.908", "N -0.867 -1.851 -0.416", "N -2.200 -0.606 1.309", "F -0.227 -1.942 1.965", "F -0.586 2.094 -1.148", "O 1.958 2.605 -1.403", "O -0.674 -0.146 -2.602", "O -3.024 1.558 -0.240", "H 3.499 -0.397 1.625", "H 2.200 0.001 2.648", "H 2.996 -0.762 -0.951", "H 1.407 -0.508 -1.508", "H -0.160 0.802 0.086", "H -0.056 -2.458 -0.545", "H -1.691 -2.450 -0.496", "H -2.908 -1.342 1.266", "H -2.211 -0.256 2.269", "H 0.974 2.480 -1.320", "H 2.294 1.706 -1.233", "H -2.155 1.839 -0.618", "H -0.794 -0.785 -1.839", "H -0.641 0.731 -2.150", "H 0.079 0.665 1.702", "H -2.773 0.764 0.316"], "saddle 4": ["N 0.045 -3.519 1.121", "B 0.655 -2.379 1.721", "N 2.053 -2.338 1.991", "N -0.167 -1.204 2.023", "B -0.225 0.182 0.283", "N -0.883 -0.605 -0.739", "N 1.159 0.584 0.140", "F -1.043 1.080 0.971", "F -0.864 3.408 -2.628", "O 1.534 2.684 -1.824", "O -1.594 0.926 -3.096", "O -1.939 3.564 -0.271", "H 0.570 -4.329 0.812", "H -0.940 -3.552 0.883", "H 2.690 -3.082 1.730", "H 2.514 -1.521 2.376", "H 0.181 -0.594 2.761", "H -0.323 -1.345 -1.158", "H -1.795 -0.980 -0.483", "H 1.790 -0.122 -0.236", "H 1.581 1.005 0.965", "H 0.634 2.968 -2.133", "H 1.362 1.975 -1.159", "H -1.529 3.522 -1.180", "H -1.339 0.441 -2.274", "H -1.320 1.866 -2.931", "H -1.159 -1.382 2.176", "H -1.651 2.744 0.161"], "the products' complex": ["N -1.618 -1.952 -0.585", "B -0.868 -2.220 0.617", "N 0.518 -2.631 0.505", "N -1.444 -1.982 1.897", "B 1.160 0.633 -1.039", "N -0.429 0.873 -1.011", "N 1.488 -0.186 -2.250", "F 1.723 1.995 -1.071", "F -1.348 2.482 1.067", "O 0.524 1.273 2.449", "O 1.607 0.042 0.204", "O 0.278 4.194 -0.028", "H -1.326 -2.360 -1.468", "H -2.626 -1.832 -0.537", "H 0.824 -3.092 -0.348", "H 0.978 -3.027 1.321", "H -0.909 -2.035 2.757", "H -0.762 1.303 -1.879", "H -0.916 -0.038 -0.918", "H 2.477 -0.430 -2.303", "H -2.363 -1.570 2.016", "H 1.234 0.252 -3.136", "H 0.965 0.814 1.696", "H -0.221 1.755 2.002", "H 1.311 -0.894 0.284", "H 0.883 3.552 -0.443", "H -0.751 1.478 -0.223", "H -0.386 3.603 0.424"], "saddle 5": ["N 3.362 0.163 -1.434", "B 2.118 0.342 -0.752", "N 1.771 1.661 -0.251", "N 1.211 -0.772 -0.634", "B -0.145 -0.945 -0.145", "N -0.849 -2.163 -0.476", "N -1.058 0.318 -0.092", "F 0.031 1.570 2.041", "F -2.175 -1.748 2.785", "O -0.137 2.373 -2.208", "O 0.068 -1.000 1.846", "O -3.598 -0.605 1.017", "H 4.056 0.898 -1.521", "H 3.626 -0.703 -1.890", "H 2.521 2.350 -0.240", "H 1.213 1.725 0.609", "H 1.609 -1.647 -0.971", "H -0.309 -3.022 -0.544", "H -1.753 -2.337 -0.045", "H -0.737 0.980 0.654", "H -2.032 0.055 0.146", "H -1.056 0.828 -0.985", "H 0.574 2.213 -1.527", "H -0.548 3.209 -1.945", "H -0.806 -1.314 2.244", "H 0.137 -0.035 2.097", "H -3.071 -1.096 1.728", "H -4.025 -1.297 0.492"], "saddle 6": ["N -1.815 1.173 2.260", "B -1.360 1.869 1.082", "N -1.469 3.305 1.030", "N -0.783 1.141 -0.012", "B -0.402 -0.312 -0.081", "N -1.463 -1.260 0.427", "N 0.924 -0.606 0.821", "F 1.720 -3.212 0.539", "F 3.048 1.079 -0.230", "O 0.768 -3.193 -1.773", "O 0.039 -0.591 -1.516", "O 1.920 0.736 -2.267", "H -1.941 0.165 2.205", "H -2.386 1.627 2.964", "H -1.886 3.858 1.770", "H -1.125 3.858 0.253", "H -0.394 1.717 -0.755", "H -2.355 -1.135 -0.051", "H -1.211 -2.246 0.342", "H 0.722 -0.399 1.803", "H 1.712 -0.002 0.537", "H 1.244 -1.603 0.766", "H 0.002 -3.784 -1.788", "H 1.152 -3.262 -0.828", "H 0.260 -1.550 -1.655", "H 0.996 0.101 -1.936", "H 1.592 1.581 -2.613", "H 2.490 0.945 -1.294"], "saddle 7": ["N -1.925 1.968 -1.438", "B -1.252 0.720 -1.206", "N -1.552 -0.390 -2.098", "N -0.361 0.576 -0.096", "B 0.522 -0.552 0.342", "N 1.755 -0.735 -0.721", "N 1.175 -0.209 1.720", "F 2.701 2.325 1.352", "F 3.132 1.699 -0.805", "O -2.904 -1.937 -0.040", "O -0.181 -1.833 0.404", "O -0.625 0.053 3.490", "H -2.593 2.107 -2.188", "H -1.835 2.766 -0.819", "H -1.973 -0.186 -3.000", "H -0.904 -1.169 -2.166", "H -0.256 1.422 0.459", "H 2.404 -1.484 -0.458", "H 1.394 -0.969 -1.650", "H 0.327 -0.088 2.543", "H 1.720 0.664 1.690", "H 1.814 -0.944 2.036", "H -2.735 -1.397 -0.845", "H -1.986 -2.016 0.305", "H 0.387 -2.566 0.681", "H 2.917 2.040 0.302", "H 2.305 0.143 -0.814", "H -1.470 -0.010 3.021"]}, "run_times": ["search by a learned potential (OrbMol-v2) plus a model of solvation (28 atoms): 935 s on 32 vCPUs (AMD EPYC).", "convergence of saddles, with the descents to their ends, by B3LYP-D4 in C-PCM water, in PySCF, 8 runs (28 atoms): 304 to 788 s each on 8 vCPUs (AMD EPYC, Intel Xeon).", "relaxation of the lowest candidates by B3LYP-D4 in C-PCM water, in PySCF, 5 runs (28 atoms): 375 to 451 s each on 8 vCPUs (AMD EPYC, Intel Xeon).", "vibrations by B3LYP-D4 in C-PCM water, in PySCF, 12 runs (28 atoms): 631 to 1,348 s each on 16 vCPUs (AMD EPYC, Intel Xeon).", "def2-TZVPD single points in PySCF, in four functionals in SMD water, and in ωB97M-V also in C-PCM and a vacuum, 19 runs (2 to 28 atoms): 11 to 1,373 s each on 4 vCPUs (AMD EPYC, Intel Xeon).", "search by a learned potential (OrbMol-v2) plus a model of solvation, 3 runs (12 to 16 atoms): 138 to 333 s each on 16 vCPUs (AMD EPYC).", "relaxation of the lowest candidates by B3LYP-D4 in C-PCM water, in PySCF, 8 runs (2 to 16 atoms): 12 to 130 s each on 4 vCPUs (AMD EPYC, Intel Xeon).", "vibrations by B3LYP-D4 in C-PCM water, in PySCF, 7 runs (2 to 16 atoms): 7 to 451 s each on 4 vCPUs (AMD EPYC, Intel Xeon).", "search by a learned potential (OrbMol-v2) plus a model of solvation, 3 runs (2 to 10 atoms): 11 to 273 s each on 4 vCPUs (AMD EPYC)."]}